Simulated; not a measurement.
{"formula": "TlSr2Nb3O10", "space_group": "P4/mmm", "property": "refractive index and optical absorption", "method": {"name": "r²SCAN by independent particles, moved to HSE06's gap, without excitons, local fields, phonons or spin–orbit coupling", "program": "dft", "known_error": "In our tests on 54 crystals with direct gaps over 1.2 eV, it missed the refractive index measured below the gap by 3% on average, while Abbe numbers were about a quarter too high, and absorption near the edge was often only half the measured."}, "notes": ["If p, d or f levels of Tl form a band edge, spin–orbit coupling mixes them, which can brighten a weak or forbidden transition, though not one that parity forbids, and can shrink the spread between polarisations.", "The onsets share the error of HSE06's gap. In our tests on 25 oxides of early transition metals to which it gave 2 to 4 eV, HSE06 missed the measured gap, mostly an edge of absorption, by 0.4 eV on average, and was usually too wide.", "The remaining notes are on the crystal's structure and ground state.", "The gap in r²SCAN is typically 20 to 30% too narrow, by our tests."], "structure": {"cell": {"a": 3.927, "c": 15.195}, "sites": [["Tl", "1a", 0, 0, 0], ["Sr", "2g", 0, 0, 0.3537], ["Nb", "1d", 0.5, 0.5, 0.5], ["Nb", "2h", 0.5, 0.5, 0.2122], ["O", "2e", 0, 0.5, 0.5], ["O", "2h", 0.5, 0.5, 0.0961], ["O", "2h", 0.5, 0.5, 0.3715], ["O", "4i", 0, 0.5, 0.2397]], "relaxed_in": "r²SCAN", "starting_structure": "a calculated one, made by putting other elements into a structure from the Materials Project or the Crystallography Open Database and relaxing it with the learned potential PET-OMat"}, "values": {"refractive_index_at_long_wavelengths": 2.11, "electronic_permittivity": 4.45, "refractive_index_at_589_nm": 2.17, "refractive_index_at_589_nm_by_polarisation": {"across c": 2.16, "along c": 2.2}, "birefringence_at_long_wavelengths": 0.046, "birefringence_at_589_nm": 0.041, "abbe_number": 25, "onset_of_direct_absorption_at_1_per_μm_eV": 4.01, "onset_above_band_gap_eV": 1.23, "onset_of_direct_absorption_at_10_per_μm_eV": 5.03, "direct_absorption_at_589_nm_per_μm": 0, "efficiency_of_an_ideal_solar_cell_0.5_μm_thick_by_direct_absorption_percent": 0.0}, "ground_state": {"method": "r²SCAN", "program": "dft", "energy_above_hull_meV_per_atom": 11, "magnetic_order": "none"}, "notes_on_the_results": {"notes": ["Every transition is moved up by 0.95 eV, which makes the least direct gap 3.29 eV, as in HSE06. The band gap in HSE06 is 2.78 eV, and without phonons nothing is absorbed between the two.", "The transition across r²SCAN's least direct gap, at Z, is forbidden or nearly so: its Kane energy 2|p|²/m is under 0.01 eV. The first transition at that point whose mean Kane energy is 1 eV or more lies 0.94 eV higher.", "Direct absorption that is under 1 per μm, but can still matter in a thick piece, begins at the least direct gap of 3.29 eV.", "Some polarisation reaches 1 per μm at 3.97 eV, and at 5.15 eV all of them do, a spread of 1.18 eV. By axis, it is first reached at 3.97 eV across c and 5.15 eV along c. In between, the strongest absorption falls back to 1.4 per μm, at 4.12 eV.", "Up to 10 eV, the mean ε₂, smoothed by 0.1 eV, has peaks of 8.7 at 6.4 eV and 5.6 at 9.3 eV.", "Sunlight (AM1.5G) offers 3.3 mA/cm² above the band gap of 2.78 eV, of which a film 500 nm thick on a mirror, with no reflection at its front, absorbs 0.0 by direct transitions. With only the radiative loss of a perfect absorber with that gap, a film's efficiency would be 0.0%. With so indirect a gap a real film also absorbs with a phonon's help, as silicon does, and could be far more efficient."]}, "run_times": {"this_property": ["HSE06 single point with band energies (16 atoms, 36 k-points, bands at 4 k-points): 15 s on 16 vCPUs (AMD EPYC).", "r²SCAN single point with independent-particle optics (16 atoms, 72 k-points, 36-point k-mesh for the optics, 141 bands, k·p interpolation between the k-points): 83 s on 4 vCPUs (Intel Xeon).", "r²SCAN single point with independent-particle optics (16 atoms, 72 k-points, 1 k-point for the optics, 49 empty bands): 21 s on 4 vCPUs (Intel Xeon).", "Together these used 11 vCPU-minutes."]}}